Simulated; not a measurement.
{"formula": "InNbO4", "space_group": "Pnc2", "property": "Seebeck coefficient against doping and temperature", "of": {"carriers": "holes"}, "method": {"name": "Boltzmann equation at a constant relaxation time, on r²SCAN's bands with spin–orbit coupling", "program": "The DFT code and BoltzTraP2 26.3.1", "known_error": "In our only tests with gaps over 1 eV in r²SCAN, on three oxides and TiCoSb, whose gaps reach 2.2 eV, it fell short of all 14 measured coefficients, typically by a third."}, "notes": ["BoltzTraP2 interpolated the bands from 233 k-points that symmetry leaves distinct, and misses further points near the edges by about 1 meV.", "Each mass is that of one parabolic band with as many holes and the same conductivity or Seebeck coefficient.", "The values without an axis are for grains of all orientations side by side.", "While one sign of carrier conducts, the coefficient depends on how the relaxation time changes with energy, and not on its length. The second set of values has scattering in proportion to the density of states, which in doped crystals missed measurements by more, nearly always falling short, and sometimes had the wrong sign.", "Doping only moves the Fermi level in the static crystal's bands, which is crude at 10²¹ per cm³. Phonon drag and polarons are left out, and whether the crystal can be so doped or so heated isn't calculated.", "The remaining notes are on the crystal's structure and ground state.", "In a wide-gap oxide of Ti, V, Nb, Ta, Mo or W, the gap in r²SCAN is typically 0 to 15% below the measured edge of absorption, by our tests."], "caution": "Some of these results are doubtful; see the notes after them.", "structure": {"cell": {"a": 5.2, "b": 4.831, "c": 5.808}, "sites": [["In", "2a", 0, 0, 0], ["Nb", "2b", 0.5, 0, 0.3729], ["O", "4c", 0.1947, 0.2097, 0.2873], ["O", "4c", 0.3434, 0.7424, 0.5695]], "relaxed_in": "r²SCAN", "starting_structure": "a guess, made by putting other elements into a known structure and scaling its cell"}, "values": {"net_doping_per_cm3": [1e+18, 1e+19, 1e+20, 1e+21], "seebeck_coefficient_microvolt_per_K": {"300 K": [686, 487, 291, 112], "600 K": [766, 568, 370, 180], "900 K": [819, 620, 423, 229]}, "seebeck_coefficient_with_scattering_by_density_of_states_microvolt_per_K": {"300 K": [630, 432, 240, 75], "600 K": [714, 516, 318, 127], "900 K": [763, 565, 367, 172]}, "seebeck_coefficient_by_axis_microvolt_per_K": {"a": {"300 K": [674, 476, 279, 98], "600 K": [760, 562, 365, 178], "900 K": [821, 623, 425, 234]}, "b": {"300 K": [743, 545, 349, 167], "600 K": [840, 641, 443, 249], "900 K": [881, 683, 484, 287]}, "c": {"300 K": [686, 488, 292, 111], "600 K": [755, 556, 358, 163], "900 K": [797, 599, 401, 204]}}, "conductivity_over_relaxation_time_1e18_per_ohm_m_s": {"300 K": [0.013, 0.13, 1.3, 11], "600 K": [0.0098, 0.098, 0.97, 8.7], "900 K": [0.0072, 0.072, 0.71, 6.5]}, "conductivity_over_relaxation_time_by_axis_1e18_per_ohm_m_s": {"a": {"300 K": [0.015, 0.15, 1.4, 11], "600 K": [0.01, 0.1, 0.99, 8.6], "900 K": [0.0073, 0.073, 0.72, 6.6]}, "b": {"300 K": [0.0026, 0.026, 0.27, 3.3], "600 K": [0.0034, 0.034, 0.34, 3.6], "900 K": [0.0034, 0.034, 0.34, 3.5]}, "c": {"300 K": [0.022, 0.22, 2.2, 19], "600 K": [0.016, 0.16, 1.6, 14], "900 K": [0.011, 0.11, 1.1, 9.6]}}, "fermi_level_below_the_valence_band_top_eV": {"300 K": [-0.14, -0.08, -0.02, 0.07], "600 K": [-0.35, -0.23, -0.11, 0.03], "900 K": [-0.58, -0.4, -0.22, -0.03]}, "conductivity_mass_in_electron_masses": {"300 K": [2.2, 2.2, 2.2, 2.5], "600 K": [2.9, 2.9, 2.9, 3.2], "900 K": [3.9, 3.9, 4.0, 4.3]}, "seebeck_mass_in_electron_masses": {"300 K": [4.4, 4.4, 4.4, 4.1], "600 K": [4.1, 4.1, 4.1, 4.0], "900 K": [4.1, 4.1, 4.1, 4.1]}, "highest_power_factor_over_relaxation_time_1e10_W_per_m_K2_s": {"300 K": 16, "600 K": 28, "900 K": 34}, "doping_at_that_power_factor_per_cm3": {"300 K": 5e+20, "600 K": 1e+21, "900 K": 1e+21}, "seebeck_coefficient_at_that_power_factor_microvolt_per_K": {"300 K": 162, "600 K": 180, "900 K": 229}, "gap_of_these_bands_eV": 3.8}, "ground_state": {"method": "r²SCAN", "program": "dft", "energy_above_hull_meV_per_atom": 24, "magnetic_order": "none"}, "notes_on_the_results": {"notes": ["The bands have a gap of 3.80 eV, against a gap of 3.83 eV without spin–orbit coupling.", "Within 0.3 eV of their top, the valence bands have maxima at a point near k = (0.22, 0, 0) (2 valleys), at a point near k = (0.22, 0.5, 0) (2 valleys, in one spin–orbit branch, 0.21 eV lower), at a point near k = (0.24, 0, 0.5) (2 valleys, in one spin–orbit branch, 0.24 eV lower), at Γ (one valley, 0.25 eV lower) and further off at other points. Here k is in the reciprocal axes of the conventional cell. Valleys with a barrier of under 15 meV between them count as one. Where the coupling parts the spins, a valley that is named for a point may lie beside it.", "The highest power factor is sought among the dopings of 10¹⁷ to 10²¹ per cm³ that give the coefficient the carriers' own sign, and leave the Fermi level within 0.5 eV of the gap. At 600 and 900 K it is still rising at one of those limits.", "The remaining notes are on the crystal's structure and ground state.", "The crystal lies 24 meV per atom above another structure of this formula, a measured one (COD 1524100) in space group P2/c."]}, "run_times": {"this_property": ["r²SCAN+SOC single point with band energies, 2 runs (12 atoms, 72 k-points): 16 s (bands at 63 k-points) and 40 s (bands at 206 k-points) on 16 vCPUs (AMD EPYC).", "BoltzTraP2, band interpolation and Boltzmann transport (12 atoms, 28 bands, 233 irreducible k-points): 12 s on 4 vCPUs (AMD EPYC).", "BoltzTraP2, band interpolation and search for valleys (12 atoms, 28 bands, 233 irreducible k-points): 4 s on 4 vCPUs (AMD EPYC).", "Together these used 16 vCPU-minutes."]}}